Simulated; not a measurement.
{"formula": "HfCuGa2", "space_group": "P4/mmm", "property": "orbital make-up of the electronic states", "method": {"name": "r²SCAN, with Löwdin's projections of the states", "program": "our DFT code", "known_error": "In our tests on 61 crystals, our DFT code and VASP agreed within 0.05 eV on a centre and 1 point on a share nine times in ten, but another choice of orbitals often changes a share by 10 to 60% of itself, and typically moves a centre by 0.1 eV, or by 0.3 for an early metal's d and 0.7 for a metal's p."}, "notes": ["Our DFT code projects the states on free atoms' orbitals, made orthogonal by Löwdin's method, and our own script averages over energy, so counts and shares are approximate.", "A shell's centre is the mean energy of the middle 80% of its filled states, over all its element's atoms, and its marks are the means around their 10% and 90% points. Its count includes its share of the bonds, so a formally empty shell has one too.", "Energies are from the Fermi level, and states are counted down to −12 eV, or −17 for Hf 5d, Ga 4s and Ga 4p. A shell may have gaps between its marks, so its centre is a mean and needn't be a level. Weight in a distant band can pull a mark far out, and the centre too.", "Densities of states are of both spins, and are converged to about 5%, except beside narrow peaks and in dips. Those at the Fermi level are averaged over about 0.1 eV, so beside a steep edge they take in its tail.", "The rest of the states lies in shells that aren't named, such as most elements' outer s, or in no orbital, as between the atoms. Most metals' empty p shells aren't projected on, so their neighbours' counts and shares take in part of that weight.", "These states are calculated without spin–orbit coupling, which would split Hf 5d."], "values": {"filled_shells": {"Hf 5d": {"electrons_per_atom": 3.4, "centre_eV": -2.55, "lower_mark_eV": -6.6, "upper_mark_eV": -0.5}, "Cu 3d": {"electrons_per_atom": 9.7, "centre_eV": -3.15, "lower_mark_eV": -4.0, "upper_mark_eV": -2.0}, "Ga 4s": {"electrons_per_atom": 1.1, "centre_eV": -6.84, "lower_mark_eV": -9.8, "upper_mark_eV": -2.4}, "Ga 4p": {"electrons_per_atom": 2.3, "centre_eV": -3.63, "lower_mark_eV": -8.1, "upper_mark_eV": -0.9}}, "states_at_the_fermi_level_per_eV_per_atom": 0.29, "mean_states_per_eV_per_atom_in_ranges_from_the_fermi_level": {"−1.5 to 0 eV": 0.5, "−0.3 to 0 eV": 0.29, "0 to 0.3 eV": 0.28, "0 to 1.5 eV": 0.25}, "shares_at_the_fermi_level_percent": {"Hf 5d": 55, "Ga 4p": 26, "Cu 3d": 11, "Ga 4s": 3, "the rest": 6}, "states_at_the_fermi_level_per_eV_per_atom_of_its_element": {"Hf 5d": 0.63, "Cu 3d": 0.12, "Ga 4s": 0.015, "Ga 4p": 0.15}}, "structure": {"cell": {"a": 3.99, "c": 3.924}, "sites": [["Hf", "1a", 0, 0, 0], ["Cu", "1c", 0.5, 0.5, 0], ["Ga", "2e", 0, 0.5, 0.5]], "relaxed_in": "r²SCAN", "starting_structure": "a calculated one from the Open Quantum Materials Database"}, "ground_state": {"method": "r²SCAN", "program": "our DFT code", "energy_above_hull_meV_per_atom": 7, "magnetic_order": "none"}, "notes_on_the_results": {"notes": ["Within 1.5 eV of the Fermi level the density of states, per eV and atom and averaged over about 0.1 eV, is highest (0.77) at −1.30 eV. Within 1.5 eV of the Fermi level it is lowest (0.19) at +1.35 eV."]}, "run_times": {"this_property": ["Our DFT code, r²SCAN single point with density of states (4 atoms, 9×9×9 k-mesh, 17×17×17 k-mesh for the density of states): 25 s on 4 vCPUs (AMD EPYC)."]}}